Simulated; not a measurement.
{"material": "amorphous Ti₆₀Bi₄₀ oxide", "nominal_atomic_percent": {"Bi": 14.29, "O": 64.29, "Ti": 21.43}, "how_its_cells_were_made": "The learned potential PET-MAD-S 1.6 cooled 6 melts of about 98 atoms (starting temperature 3300 to 4000 K) at 73 to 87 K/ps, with its pressure corrected to DFT's, to 45% of their starting temperature, and then to 300 K in a few ps. VASP, in r²SCAN+rVV10 without spin, then relaxed each glass's atoms and volume at 0 K. Springs kept the hot anions from pairing. So fast a quench leaves more disorder than a real glass has, and the composition may really crystallise or unmix.", "cell": "Number 5 of 6. One cell's values scatter about the glass's.", "atoms_in_the_cell": {"Bi": 14, "O": 63, "Ti": 21}, "structure": {"method": "A learned potential's quench, last relaxed in r²SCAN+rVV10 by our DFT code.", "cubic_cell_side_angstrom": 10.945, "positions_angstrom": {"Bi": [[1.65, 10.56, 7.3], [0.81, 5.32, 9.74], [6.11, 4.1, 1.78], [8.04, 10.49, 8.85], [4.71, 0.45, 9.58], [4.53, 9.03, 4.81], [3.08, 0.86, 2.43], [0.88, 4.57, 2.11], [8.94, 5.11, 4.01], [9.06, 2.1, 0.99], [0.56, 7.89, 3.92], [10.23, 9.15, 0.58], [7.55, 2.63, 7.22], [3.13, 3.57, 8.04]], "O": [[3.35, 9.84, 9.25], [0.28, 5.92, 4.82], [8.21, 9.4, 6.61], [0.71, 3.07, 9.35], [0.18, 0.99, 6.28], [2.29, 4.7, 0.54], [3.25, 9.7, 2.83], [0.83, 8.47, 6.11], [3.11, 6.08, 9.49], [5.01, 10.61, 1.19], [1.99, 6.64, 2.66], [4.8, 5.29, 4.93], [5.89, 6.38, 10.03], [4.52, 3.06, 3.05], [6.32, 9.17, 9.45], [1.33, 7.97, 8.93], [1.35, 3.21, 6.87], [5.7, 0.24, 7.55], [8.42, 1.01, 5.34], [0.3, 2.71, 0.93], [7.48, 4.27, 10.74], [4.96, 5.14, 7.78], [3.29, 1.29, 8.05], [7.5, 4.61, 8.02], [8.53, 6.22, 5.93], [3.71, 7.8, 0.3], [2.49, 4.5, 4.09], [3.4, 7.74, 7.51], [2.48, 5.49, 6.67], [7.89, 7.16, 8.16], [10.81, 5.88, 0.67], [0.54, 0.73, 8.84], [5.63, 1.47, 4.97], [1.12, 0.82, 3.36], [9.05, 8.9, 9.83], [4.09, 2.93, 6.23], [2.5, 0.96, 0.31], [10.09, 10.14, 4.35], [5.7, 7.56, 6.27], [6.97, 3.48, 4.26], [7.52, 0.24, 10.89], [9.57, 7.09, 3.04], [9.23, 1.65, 3.09], [4.82, 4.1, 10.77], [3.15, 7.4, 5.0], [10.94, 6.14, 7.54], [8.17, 7.02, 0.54], [8.63, 9.5, 1.86], [5.91, 2.71, 8.8], [6.4, 8.66, 1.51], [4.78, 7.7, 3.12], [10.52, 0.3, 0.34], [6.89, 1.69, 2.01], [9.68, 3.79, 6.96], [7.05, 10.67, 3.55], [3.27, 10.86, 5.71], [0.08, 3.13, 4.51], [9.08, 4.27, 1.84], [7.6, 8.33, 4.4], [9.53, 5.27, 9.51], [9.06, 1.82, 8.46], [4.46, 5.59, 1.98], [7.2, 6.01, 2.93]], "Ti": [[4.49, 8.79, 1.63], [6.18, 4.46, 9.35], [10.81, 2.26, 7.77], [4.32, 6.23, 6.55], [1.49, 7.17, 7.13], [3.85, 5.64, 0.16], [0.9, 1.48, 10.6], [3.52, 6.15, 3.53], [7.18, 7.64, 9.84], [7.51, 7.7, 6.37], [8.94, 5.41, 0.34], [5.09, 3.42, 4.67], [1.19, 4.37, 5.33], [8.42, 10.1, 4.86], [6.9, 10.58, 1.53], [4.51, 1.04, 6.44], [7.34, 1.59, 3.85], [9.19, 5.47, 7.62], [3.09, 8.04, 9.34], [10.68, 1.23, 4.36], [7.77, 7.71, 2.61]]}}, "density": {"method": "The volume that VASP's r²SCAN+rVV10 gave after the learned potential's quench.", "known_error": "It was 4% from the measured density (root mean square) in 45 oxide glasses and dense films.", "g_per_cm3": 6.25}, "thermal_conductivity": {"method": "Calculated by the harmonic theory of Allen and Feldman, in r²SCAN+rVV10 without spin, by our plane-wave PAW DFT code. That relaxed the cell's atoms again at its volume, to 0.003 eV/Å, and found its force constants by perturbation theory, at 500 eV and Γ. They were interpolated to 4×4×4 wavevectors, with the long-ranged forces of the Born charges. A mode's diffusivity sums its couplings to the others by the heat flux, and we gave that sum's delta function a Gaussian's standard deviation of 1.1 meV, which is four spacings of the lower half of the modes. The modes have Bose–Einstein statistics, and the structure is frozen at every temperature. Anharmonicity, the long free paths of sound waves, any electrons' heat and a film's interfaces are left out.", "known_error": "It usually reads low, and it failed its check on films. For about 55 bulk oxide glasses at room temperature, it gave a median 0.8 of the measured value, and 0.65 to 1.1 for eight in ten. About a quarter of those were measured as diffusivities, which we multiplied by our own heat capacities. For 19 oxide and nitride films the median was 0.8 too, but that range was 0.5 to 1.6, and it predicted the changes between one laboratory's films no better than assuming none. In–Zn and In–Ga–Zn oxides read 0.45 to 0.75, and no oxide of Hf or Zr could be checked. Other temperatures are nearly unchecked, and the cold values can be much lower still, as Si₃N₄'s was at 100 K.", "at_300_k_w_per_m_k": 0.81, "along_x_y_and_z_at_300_k_w_per_m_k": [0.812, 0.793, 0.826], "by_temperature_w_per_m_k": {"100 K": 0.365, "150 K": 0.532, "200 K": 0.657, "250 K": 0.746, "300 K": 0.81, "400 K": 0.89, "500 K": 0.935, "600 K": 0.962}}, "dielectric_response": {"method": "Perturbation theory in r²SCAN+rVV10 by our DFT code, on a shifted 2×2×2 mesh, with the ions' part from the harmonic modes at Γ. One soft mode can dominate that part in a cell.", "known_error": "These weren't themselves checked against measurements. In 356 oxide cells both constants were a median 2% above those of a method in VASP, whose static constant erred by about 25% against measured oxides. That one was 1.6 to 1.8 times too high for five of nine films with much La or Zr, and only 0.4 to 0.6 of the four highest measured constants, those of Nb₂O₅, SrTa₂O₆, LaLuO₃ and a bismuth borate.", "electronic_dielectric_constant": 5.56, "static_dielectric_constant": 35.1, "mean_born_charges_e": {"Bi": 4.51, "O": -2.7, "Ti": 5.09}}, "run_times": ["r²SCAN+rVV10 relaxation, perturbation theory with a field and Allen–Feldman sums in our DFT code (98 atoms): 618 s on 16 vCPUs (AMD EPYC)."]}